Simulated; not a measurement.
{"formula": "MgAuF5", "space_group": "P-1", "property": "large polarons", "method": {"name": "r²SCAN, by Fröhlich's model and Feynman's solution of it, from the band masses, the Born charges and the vibrations at Γ", "program": "dft", "known_error": "In our tests on six simple semiconductors and halides, the electrons' coupling lay within 20% of the value that follows from measurements in five (listed by Devreese, arXiv:cond-mat/0004497) and was half of it in CuCl (whose measured phonon we took from memory), and holes, edges of d or f bands and compounds of Pb, Bi or Po weren't tested."}, "notes": ["Spin–orbit coupling is left out. Where an edge is made of the levels of Au, other than s levels, it can change that carrier's mass severalfold, and the other values change with the mass.", "Masses are in electron masses, at the polar phonons' energy from each band edge, and α is the Fröhlich coupling. The model leaves out short-range forces, which can trap a carrier whatever its α.", "Here k is in the reciprocal vectors of the cell that is given.", "The remaining notes are on the crystal's structure and ground state.", "In our tests on compounds of Rh, Ir, Pd, Pt or Au with oxygen or a halogen, the gap in r²SCAN was typically 30 to 50% narrower than HSE06's, which may itself be too wide."], "caution": "Some of these results are doubtful; see the notes after them.", "values": {"electron_frohlich_coupling": 7.48, "electron_polaron_binding_meV": null, "electron_polaron_mass_m_e": null, "hole_frohlich_coupling": 6.66, "hole_polaron_binding_meV": null, "hole_polaron_mass_m_e": null, "mean_longitudinal_polar_phonon_meV": 53}, "structure": {"cell": {"a": 3.807, "b": 4.985, "c": 5.4, "alpha": 91.22, "beta": 97.67, "gamma": 109.53}, "sites": [["Mg", "1a", 0, 0, 0], ["Au", "1g", 0, 0.5, 0.5], ["F", "1d", 0.5, 0, 0], ["F", "2i", 0.14, 0.3629, 0.8157], ["F", "2i", 0.1842, 0.2353, 0.3363]], "relaxed_in": "r²SCAN", "starting_structure": "a calculated one, made by putting other elements into a structure from the Materials Project or the Crystallography Open Database and relaxing it with the learned potential PET-OMat"}, "ground_state": {"method": "r²SCAN", "program": "dft", "energy_above_hull_meV_per_atom": 17, "magnetic_order": "none"}, "notes_on_the_results": {"notes": ["ε∞ is 2.48 and ε₀ is 4.79, and 1/ε∞ − 1/ε₀, as a mean over directions, is 0.192. The longitudinal polar modes that screen most lie between 34 and 83 meV.", "Electrons, at a point near k = (−0.18, 0.39, 0.45): the conductivity mass is 4.5, and α uses ⟨√m⟩² = 5.5. Summed over the polar modes, α is 7.48, and with a mean phonon of 52 meV the length √(ħ/2mω) is 3.7 Å. The polaron is bound by 458 meV, and its mass is 320. With the band's anisotropy, the coupling is taken to add to the polaron's mass as α = 9.19 would in a round band. By direction and band, the masses run from about 2.5 to 25 or more, so one mass stands for them only roughly. The polaron's binding and mass count as no value, since so strongly coupled a carrier may well trap itself and hop, which a large polaron's model doesn't describe.", "Holes, at the zone-boundary point k = (−0.5, 0.5, 0.5): the conductivity mass is 3.3, and α uses ⟨√m⟩² = 4.2. Summed over the polar modes, α is 6.66, and with a mean phonon of 52 meV the length √(ħ/2mω) is 4.2 Å. The polaron is bound by 393 meV, and its mass is 200. With the band's anisotropy, the coupling is taken to add to the polaron's mass as α = 8.97 would in a round band. By direction and band, the masses run from about 1.5 to 22 or more, so one mass stands for them only roughly. The polaron's binding and mass count as no value, since so strongly coupled a carrier may well trap itself and hop, which a large polaron's model doesn't describe. Another valley at the zone-boundary point k = (0, 0, 0.5), 0.10 eV further from the gap, is left out."]}, "run_times": {"this_property": ["r²SCAN DFPT Γ-point phonons, permittivity and Born charges with their ground state (7 atoms, 168 k-points, further k-points of its own for the field's response): 21 s on 16 vCPUs (AMD EPYC).", "r²SCAN single point with band energies (7 atoms, 96 k-points, bands at 393 k-points): 8 s on 16 vCPUs (AMD EPYC).", "r²SCAN single point with band energies, 8 runs (7 atoms, 96 k-points): from 6 s (bands at 1 k-point) to 11 s (bands at 189 k-points) on 4 vCPUs (AMD EPYC), summing to 59 s.", "Together these used 12 vCPU-minutes."]}}